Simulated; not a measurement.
{"formula": "CaPtP", "space_group": "P-6m2", "property": "electric field gradients and quadrupole couplings", "method": {"name": "r²SCAN", "program": "dft", "known_error": "In our tests on 74 crystals, 83 quadrupole couplings of various elements lay typically 10% from the measured ones, and within 25% four times in five, though small ones can be far off."}, "notes": ["The gradients are for atoms at rest. Vzz is the tensor's principal value of largest size. A coupling is the size of eQVzz/h, for the isotope's tabulated quadrupole moment Q (Stone, IAEA, INDC(NDS)-0833, 2021).", "Spin–orbit coupling is left out, which can move the gradients at and beside Pt. In our tests it moved some heavy elements' by next to nothing, and Bi's in Bi₂Se₃ by over half."], "caution": "Some of these results are doubtful; see the notes after them.", "values": {"sites": {"Ca": {"Vzz_1e21_V_per_m2": -0.91, "asymmetry": 0.0, "Vzz_axis": "along c", "isotope": "43Ca", "quadrupole_coupling_size_MHz": 0.893, "highest_NQR_line_MHz": 0.191}, "Pt": {"Vzz_1e21_V_per_m2": null}, "P": {"Vzz_1e21_V_per_m2": -1.79, "asymmetry": 0.0}}}, "structure": {"cell": {"a": 4.039, "c": 4.229}, "sites": [["Ca", "1a", 0, 0, 0], ["Pt", "1d", "1/3", "2/3", 0.5], ["P", "1f", "2/3", "1/3", 0.5]], "relaxed_in": "r²SCAN", "starting_structure": "a calculated one from the Alexandria database"}, "ground_state": {"method": "r²SCAN", "program": "dft", "energy_above_hull_meV_per_atom": 26, "magnetic_order": "none"}, "notes_on_the_results": {"notes": ["In 10²¹ V/m², Vzz comes out as +29.0 (asymmetry 0.00) at Pt. That isn't given as a value, since it's what is left of large parts that cancel, on which our codes have disagreed.", "At P, a coarser mesh of k-points may change the gradient by up to a quarter, or by 0.04 × 10²¹ V/m² where it is small.", "The remaining notes are on the crystal's structure and ground state.", "The crystal lies 26 meV per atom above another structure of this formula, one from the Materials Project in space group Pmc2_1."]}, "run_times": {"this_property": ["r²SCAN single point with electric field gradients (3 atoms, 21,168 k-points): 20 s on 16 vCPUs (Intel Xeon).", "r²SCAN single point with electric field gradients (3 atoms, 7,600 k-points): 27 s on 4 vCPUs (Intel Xeon).", "Together these used 7.1 vCPU-minutes."]}}